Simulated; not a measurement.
{"title": "Diffusion of Li through Ir, by vacancies", "series": ["Guests in Ir, on the host's site", "Li in elemental metals, on the host's site"], "method": "Plane-wave PAW DFT in our DFT code, in a neutral periodic cell of the ideal crystal, of fixed size, at 0 K, with no zero-point energy or spin–orbit coupling. The learned potential PET-OMat-S 1.0 proposed starting structures, and gives none of the values. r²SCAN relaxed them with quicker settings: a 2×2×2 k-mesh, a smearing of 0.2 eV, coarser grids, larger cores for a host's late metals, and plane waves that fade out around 390 eV. r²SCAN's energies are single points at those structures, on a 6×6×6 mesh (interpolated from a coarser one) with that cutoff at 570 eV and a search for lower electronic and magnetic states, and are extrapolated from a smearing of 0.1 eV to none. PBEsol, RPBE and optB86b-vdW gave single points on the coarse mesh, with spin only where r²SCAN has moments and with those structures stretched to each one's own lattice, and take r²SCAN's correction for the mesh.", "search": "The potential found 4 forms and tried 24 paths between them. r²SCAN then made 5 relaxations, screened the saddles that could matter by single points, and made 3 climbing-image elastic bands, from bent starts. No saddle's vibrations were calculated. The search allows one vacancy, within 4.9 Å of the guest, and at most one host atom on a wrong site, so it leaves out clusters of vacancies. This is diffusion through the perfect lattice, while in a real film grain boundaries are often much faster.", "definitions": "The migration barrier is the highest saddle of the lowest path found on which the guest can travel without end, over the defect's lowest form. The pair has to travel as a whole, so the vacancy must also get round the guest, or leave it and come back. A binding energy is positive where the two attract. The activation energies are the highest saddle over the lone guest on its site, with and without the cost of making the vacancy, and hold at low temperature while few guests are paired. But where a vacancy costs less than the binding energy, most guests on these sites are paired in equilibrium, so the one with equilibrium vacancies counts from the pair, and equals the migration barrier. Clusters aren't allowed for. A guest that prefers another sort of site has to pay that difference too. A removed host atom joins the host. A relaxation volume is by how much the defect would swell a free crystal, and directions are on the conventional cell's three axes.", "known_errors": "Against measurements, the main method's activation energies were 7% off on average (0.23 eV, and at worst 32% too low, for Pt in Pt) for self-diffusion in 9 metals, and 6% off on average (0.22 eV, and at worst 17% too high, for Al in Zr) for 14 solutes in Ni, W, Ti and Zr. Differences between guests in one host were off by 0.28 eV, which is 74% of their mean size, and 10 of the 11 over 0.3 eV had the right sign. That misses our mark for the differences. The barrier wasn't checked apart from the other terms. In tests, a final mesh 1.6 times as dense moved 9 barriers by 0.01 eV on average (0.4% of their size, and 0.03 eV at most), and 21 vacancies' formation energies by 0.03 eV on average (1.4% of their size, and 0.13 eV at most). Cells of twice the size moved 14 barriers by 0.09 eV on average (3.0% of their size, and 0.39 eV at most), and 12 vacancies' formation energies by 0.07 eV on average (2.3% of their size, and 0.29 eV at most). VASP in our DFT code's place moved 7 barriers by 0.01 eV on average (0.3% of their size, and 0.02 eV at most), and 4 vacancies' formation energies by 0.01 eV on average (0.3% of their size, and 0.02 eV at most). The search can miss a lower path or form. Of 53 routes that a test searched again, twice as hard and with other potentials, 4 ended with a saddle or a resting form over 0.1 eV lower, and 2 with one that much higher, by up to 23% of the barrier. Binding energies are less sure in proportion. The denser mesh moved 7 of them by 0.03 eV on average (9% of their size, and 0.06 eV at most), and the larger cells moved 10 by 0.04 eV (10%, and 0.14 eV at most).", "host": {"name": "Ir", "structure": "face-centred cubic", "space_group": "Fm-3m (225)", "r²SCAN lattice constants, Å": [3.845, 3.845, 3.845], "r²SCAN bulk modulus, GPa": 377, "supercell": "108 sites, at least 11.53 Å from their images"}, "values": {"migration barrier, eV": {"r²SCAN": 2.4, "PBEsol": 2.48, "RPBE": 2.24, "optB86b-vdW": 2.3}, "vacancy's formation energy, eV": {"r²SCAN": 1.66, "PBEsol": 1.84, "RPBE": 1.48, "optB86b-vdW": 1.75}, "activation energy with equilibrium vacancies, eV": {"r²SCAN": 4.12, "PBEsol": 4.44, "RPBE": 3.8, "optB86b-vdW": 4.13}, "binding energy of the lowest pair, eV": {"r²SCAN": -0.06, "PBEsol": -0.12, "RPBE": -0.08, "optB86b-vdW": -0.08}, "activation energy at a fixed concentration of vacancies, eV": {"r²SCAN": 2.46, "PBEsol": 2.61, "RPBE": 2.31, "optB86b-vdW": 2.38}, "r²SCAN binding energy of a pair 4.71 Å apart, eV": -0.06, "the path's highest hop that moves the guest": {"in which": "the guest moves 2.53 Å", "its top over the lowest pair, eV": {"r²SCAN": 0.72, "PBEsol": 0.72, "RPBE": 0.67, "optB86b-vdW": 0.71}}, "directions": "That barrier is for travel in all three dimensions.", "agreement": "r²SCAN, PBEsol, RPBE and optB86b-vdW put the migration barrier from 2.24 to 2.48 eV, a spread of 10% of r²SCAN's value."}, "rates": {"about": "Each is log₁₀ of a rate in s⁻¹, as ν exp(−E/kT) with that functional's energy. ν is 2.8 THz, the frequency in a sine-shaped well of the limiting hop's r²SCAN height, length and mass. That leaves out the entropy and the number of equivalent hops, which can add two or more decades, and an error of 0.1 eV is 0.75 decades at 400 °C.", "one pair's passages over the highest saddle": {"100 °C": {"r²SCAN": -20.0, "PBEsol": -21.1, "RPBE": -17.8, "optB86b-vdW": -18.6}, "400 °C": {"r²SCAN": -5.5, "PBEsol": -6.1, "RPBE": -4.3, "optB86b-vdW": -4.8}, "800 °C": {"r²SCAN": 1.2, "PBEsol": 0.8, "RPBE": 1.9, "optB86b-vdW": 1.7}}, "one guest atom's, with equilibrium vacancies": {"100 °C": {"r²SCAN": -43.2, "PBEsol": -47.5, "RPBE": -38.8, "optB86b-vdW": -43.4}, "400 °C": {"r²SCAN": -18.4, "PBEsol": -20.8, "RPBE": -16.0, "optB86b-vdW": -18.5}, "800 °C": {"r²SCAN": -6.9, "PBEsol": -8.4, "RPBE": -5.4, "optB86b-vdW": -7.0}}}, "the lowest form, in r²SCAN": {"form": "The guest is on a site of Ir, 0.0 Å from its centre. Empty site: Ir (4.7 Å from the guest).", "guest's nearest atoms' distances, Å": {"Ir": [2.7, 2.7, 2.7, 2.7, 2.71, 2.71, 2.71, 2.71, 2.71, 2.71, 2.72, 2.72]}, "guest's Bader charge, e": 0.85, "guest's Bader volume, Å³": 2.8, "guest's moment, μB": 0.0, "relaxation volume, Å³": -7.8, "atoms around the guest (x y z from it, Å)": "Ir 1.90 -0.02 -1.91; Ir -1.91 -0.02 1.90; Ir 1.91 1.91 0.00; Ir 0.00 1.91 1.91; Ir 0.00 1.91 -1.91; Ir -1.92 1.91 0.00; Ir 1.91 -1.92 0.00; Ir 0.00 -1.92 1.91; Ir 1.91 0.00 1.91; Ir -1.92 -0.02 -1.92; Ir -0.04 -1.94 -1.91; Ir -1.91 -1.94 -0.03"}, "the highest saddle, in r²SCAN": {"on a hop in which": "an atom of Ir moves 2.72 Å", "that atom's nearest atoms' distances, Å": {"Li": [2.37], "Ir": [2.43, 2.51, 2.59, 2.75, 2.75]}, "guest's nearest atoms' distances, Å": {"Ir": [2.37, 2.5, 2.5, 2.59, 2.63, 2.63, 2.73, 2.73, 2.76, 2.76, 2.88]}, "guest's Bader charge, e": 0.84, "guest's Bader volume, Å³": 2.6, "guest's moment, μB": 0.0, "relaxation volume, Å³": -5.9, "atoms around the guest (x y z from it, Å)": "Ir -0.91 -1.99 -0.91; Ir -0.09 1.70 1.84; Ir 1.84 1.70 -0.09; Ir 1.83 -0.23 1.83; Ir -2.03 1.68 -0.09; Ir -0.09 1.68 -2.03; Ir -2.03 -0.25 1.81; Ir 1.81 -0.25 -2.03; Ir 1.72 -2.15 -0.14; Ir -0.14 -2.15 1.72; Ir -2.03 -0.16 -2.03"}, "path": {"about": "Energies here are r²SCAN's with the quicker settings, over form A, which is the lowest with the final ones. These hops can be repeated without end, and each round advances the guest by 1.36 Å along [0 1 1] on average.", "forms": {"A": {"energy, eV": 0.0, "form": "The guest is on a site of Ir, 0.0 Å from its centre. Empty site: Ir (4.7 Å from the guest)."}, "B": {"energy, eV": 0.15, "form": "The guest is on a site of Ir, 0.1 Å from its centre. Empty site: Ir (2.6 Å from the guest)."}}, "hops": [{"from": "B", "to": "B", "in which": "an atom of Ir moves 2.72 Å", "top, eV": 2.46}, {"from": "B", "to": "B", "in which": "the guest moves 2.53 Å", "top, eV": 0.7}]}, "run_times": ["r²SCAN relaxation of the perfect supercell, in our DFT code (108 atoms): 62 s on 16 vCPUs (AMD EPYC).", "r²SCAN single points at the full cutoff, on the fine mesh with a search for lower electronic states, and on the coarse mesh, in our DFT code, 6 runs (107 to 108 atoms): 1,034 to 1,979 s each on 16 vCPUs (AMD EPYC, Intel Xeon).", "single points in PBEsol, RPBE, optB86b-vdW, in our DFT code, 4 runs (107 to 108 atoms): 226 to 1,285 s each on 8 vCPUs (AMD EPYC).", "relaxations of a reference crystal or molecule in each functional, in our DFT code, 4 runs (1 to 2 atoms): 8 to 21 s each on 8 vCPUs (AMD EPYC).", "a search for forms and paths with the learned potential PET-OMat-S 1.0, which only proposes structures (107 atoms): 235 s on 8 vCPUs (AMD EPYC).", "a stretch of the search for the lowest path, which is many r²SCAN relaxations and elastic bands, in our DFT code (107 atoms): 998 s on 16 vCPUs (AMD EPYC).", "a search for single sites' forms with the learned potential PET-OMat-S 1.0, which only proposes structures, 2 runs (107 to 108 atoms): 71 to 73 s each on 4 vCPUs (AMD EPYC, Intel Xeon).", "r²SCAN relaxations of one site, in our DFT code, 2 runs (107 to 108 atoms): 82 to 121 s each on 8 vCPUs (AMD EPYC)."]}